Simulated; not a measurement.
{"formula": "La3PdSn3Ge2", "space_group": "P-62m", "property": "plasma frequency and Fermi velocity", "method": {"name": "r²SCAN", "program": "The DFT code and BoltzTraP2 26.3.1", "known_error": "In our tests on 28 metals, its plasma frequencies missed the measured ones by 13% in the median and were mostly too high, most of all in the magnets Fe and FeSn, at 1.7 and 2.6 times the measured."}, "notes": ["BoltzTraP2 interpolated the bands from 495 irreducible k-points. The sums over the Fermi surface are at 300 K, without spin–orbit coupling. The plasma frequency is Drude's, unscreened. All electrons are taken to have one mean free path λ, which isn't calculated. Correlations that make electrons heavier are left out."], "structure": {"cell": {"a": 7.723, "c": 4.456}, "sites": [["La", "3f", 0.401, 0, 0], ["Pd", "1a", 0, 0, 0], ["Sn", "3g", 0.7599, 0, 0.5], ["Ge", "2d", "1/3", "2/3", 0.5]], "relaxed_in": "r²SCAN", "starting_structure": "a calculated one from the Alexandria database"}, "values": {"plasma_frequency_eV": 3.1, "rms_fermi_velocity_1e5_m_per_s": 4.51, "resistivity_times_mean_free_path_1e-16_ohm_m2": 25.3, "lowest_plasma_frequency_eV": 2.1, "highest_plasma_frequency_eV": 3.49, "resistivity_times_mean_free_path_along_best_axis_1e-16_ohm_m2": 20.6, "resistivity_times_mean_free_path_along_worst_axis_1e-16_ohm_m2": 46.7}, "ground_state": {"method": "r²SCAN", "program": "dft", "energy_above_hull_meV_per_atom": 82, "magnetic_order": "none"}, "notes_on_the_results": {"notes": ["The plasma frequency is 3.49 eV in the ab plane and 2.10 along c, with a root mean square of 3.10. On their own k-mesh, these sums have 0.46 states per eV and atom at the Fermi level.", "The resistivity times λ is 20.6 × 10⁻¹⁶ Ω m² in the ab plane and 46.7 along c, with a harmonic mean of 25.3."]}, "run_times": {"this_property": ["r²SCAN single point with band energies (9 atoms, 225 k-points, bands at 42 k-points): 29 s on 4 vCPUs (AMD EPYC).", "r²SCAN single point with band energies, 6 runs (9 atoms, 225 k-points): from 12 s (bands at 209 k-points) to 24 s (bands at 320 k-points) on 16 vCPUs (AMD EPYC), summing to 1.9 min.", "BoltzTraP2, band interpolation and Boltzmann transport, 4 runs (9 atoms, 5 bands): from 4 s (42 irreducible k-points) to 5 s (495 irreducible k-points) on 4 vCPUs (AMD EPYC), summing to 17 s.", "Together these used 33 vCPU-minutes."]}}